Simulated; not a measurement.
{"formula": "Na3Bi3USe8", "space_group": "R-3m", "property": "orbital make-up of the electronic states", "method": {"name": "r²SCAN+rVV10, with Löwdin's projections of the states", "program": "our DFT code", "known_error": "In our tests on 61 crystals, our DFT code and VASP agreed within 0.05 eV on a centre and 1 point on a share nine times in ten, but another choice of orbitals often changes a share by 10 to 60% of itself, and typically moves a centre by 0.1 eV, or by 0.3 for an early metal's d and 0.7 for a metal's p."}, "notes": ["Our DFT code projects the states on free atoms' orbitals, made orthogonal by Löwdin's method, and our own script averages over energy, so counts and shares are approximate.", "A shell's centre is the mean energy of the middle 80% of its filled states, over all its element's atoms, and its marks are the means around their 10% and 90% points. Its count includes its share of the bonds, so a formally empty shell has one too.", "Energies are from the valence-band top, and states are counted down to −12 eV, or −17 for Bi 6s, Bi 6p, U 6d and Se 4p. A shell may have gaps between its marks, so its centre is a mean and needn't be a level. Weight in a distant band can pull a mark far out, and the centre too.", "In reality the 5f states of U are much changed by spin–orbit coupling and by correlation, which are left out, so their figures are only a rough guide.", "The shares of the highest filled and the lowest empty state are means over any states that are degenerate with them. Those within 0.3 eV can differ, since a flatter band nearby can outweigh that state.", "The rest of the states lies in shells that aren't named, such as most elements' outer s, or in no orbital, as between the atoms. Most metals' empty p shells aren't projected on, so their neighbours' counts and shares take in part of that weight.", "The d shell of U is wide enough to take in part of the neighbours' states, so its weight in the filled states can be too high.", "These states are calculated without spin–orbit coupling, which would split Bi 6p and Se 4p, and could mix or swap the make-up of the band edges.", "The remaining notes are on the crystal's structure and ground state.", "A partly filled 5f shell has several states in r²SCAN, and a calculation can end in one that is up to 0.1 eV per atom above the lowest, with another gap and another ranking of the magnetic orders.", "The ground state's moments on uranium are the spins alone, without the orbital moments that spin–orbit coupling brings. The real moments on uranium, and their order, may be quite different, or they may vanish.", "r²SCAN puts the filled 5f levels of uranium too high and the empty ones too low, so the real gap may be much wider than r²SCAN's.", "The ground state's band edges weren't searched for again with spin–orbit coupling, so its gap with that may be too wide. The ground state's two gaps alone don't show whether spin–orbit coupling has inverted the bands.", "With spin–orbit coupling a gap in r²SCAN+rVV10 is usually too narrow, unless the bands are inverted, so it needn't be nearer the real one than the gap without.", "r²SCAN+rVV10 can choose the wrong magnetic order, or give one to a crystal that really has none."], "caution": "The crystal's structure or ground state is in some doubt; see the notes after the results.", "values": {"filled_shells": {"Bi 6s": {"electrons_per_atom": 2.0, "centre_eV": -10.57, "lower_mark_eV": -13.8, "upper_mark_eV": -3.6}, "Bi 6p": {"electrons_per_atom": 2.2, "centre_eV": null, "lower_mark_eV": null, "upper_mark_eV": -2.7}, "U 6d": {"electrons_per_atom": 2.4, "centre_eV": null, "lower_mark_eV": null, "upper_mark_eV": -1.7}, "U 5f": {"electrons_per_atom": 2.9, "centre_eV": -0.6, "lower_mark_eV": -2.0, "upper_mark_eV": -0.1}, "Se 4p": {"electrons_per_atom": 4.7, "centre_eV": -2.45, "lower_mark_eV": -4.3, "upper_mark_eV": -1.3}}, "shares_within_0.3_eV_of_the_valence_band_top_percent": {"U 5f": 86, "Se 4p": 12, "Bi 6p": 1, "the rest": 1}, "shares_within_0.3_eV_of_the_conduction_band_bottom_percent": {"U 5f": 77, "Se 4p": 17, "Bi 6p": 3, "the rest": 3}, "shares_of_the_highest_filled_state_percent": {"U 5f": 80, "Se 4p": 17, "Bi 6p": 1, "Bi 6s": 1, "the rest": 1}, "shares_of_the_lowest_empty_state_percent": {"U 5f": 48, "Bi 6p": 23, "Se 4p": 20, "the rest": 9}}, "structure": {"cell": {"a": 8.36, "c": 20.846}, "sites": [["Na", "9d", 0.5, 0, 0.5], ["Bi", "9e", 0.5, 0, 0], ["U", "3a", 0, 0, 0], ["Se", "6c", 0, 0, 0.2522], ["Se", "18h", 0.1622, 0.8378, 0.078]], "relaxed_in": "r²SCAN+rVV10", "starting_structure": "a calculated one from the Alexandria database"}, "ground_state": {"method": "r²SCAN+rVV10", "program": "our DFT code", "energy_above_hull_meV_per_atom": 16, "magnetic_order": "antiferromagnetic"}, "notes_on_the_results": {"notes": ["Part of Bi 6p lies far down, among the s bands, which pull its lower mark down to −11.0 eV, and can pull its centre too, which comes out at −4.41 eV, so neither is given as a value.", "Part of U 6d lies far down, among the s bands, which pull its lower mark down to −12.9 eV, and can pull its centre too, which comes out at −4.36 eV, so neither is given as a value.", "The remaining notes are on the crystal's structure and ground state.", "In its magnetic order, a distortion strains the crystal by up to 0.3%, which is averaged out in the structure that is given."]}, "run_times": {"this_property": ["Our DFT code, r²SCAN+rVV10 single point with density of states (30 atoms, 48 k-points, 245-point k-mesh for the density of states, spin-polarised): 16 min on 16 vCPUs (Intel Xeon)."]}}